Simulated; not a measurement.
{"formula": "Mn3CoB4", "space_group": "Pm", "property": "magnetic moments under pressure", "method": {"name": "r²SCAN, from cells of slightly less and more volume with the shape and atoms relaxed, at 0 K", "program": "dft", "known_error": "In our tests of r²SCAN on three strongly magnetic metals, the net moment's fall with pressure was within 12% of the measured one in two of them, but three times too small in YFe₂, and in 29 crystals whose d ln m/d ln V was 1 or more, another meta-GGA found no magnetic order in half, and typically differed by a factor of two in the rest."}, "notes": ["r²SCAN can give V, Cr or Mn moments that are too large, or that the real metal lacks, and may then make it far too soft. In one test, on ten metals in which a third or more of the atoms were of those elements and had at least 1 μB, three bulk moduli were 24 to 43% below the measured ones, and the rest within 18%.", "The remaining notes are on the crystal's structure and ground state.", "r²SCAN puts the magnetic metals Cr, Fe and Co too low in energy beside many of their compounds, so one that has been made can seem unstable, most of all where that element is among its competing phases.", "r²SCAN can give a metal moments that are too large, or that the real one lacks, and can choose the wrong order."], "structure": {"cell": {"a": 4.052, "b": 2.979, "c": 5.414, "beta": 90.5}, "sites": [["Mn", "1a", 0, 0, 0], ["Mn", "1a", 0.2516, 0, 0.5003], ["Mn", "1b", 0.4935, 0.5, 0.8519], ["Co", "1b", 0.754, 0.5, 0.352], ["B", "1a", 0.4966, 0, 0.1486], ["B", "1a", 0.7571, 0, 0.6363], ["B", "1b", 0.2605, 0.5, 0.217], ["B", "1b", 0.9886, 0.5, 0.7064]], "relaxed_in": "r²SCAN", "starting_structure": "a calculated one from the Open Quantum Materials Database"}, "values": {"log_moment_slope_with_log_volume": 1.26, "hydrostatic_bulk_modulus_GPa": 254}, "ground_state": {"method": "r²SCAN", "program": "dft", "energy_above_hull_meV_per_atom": 38, "magnetic_order": "ferromagnetic"}, "notes_on_the_results": {"notes": ["With 2% less and more volume (steps of 0.02 in ln V), and the shape and atoms relaxed, in the same magnetic order, the pressure changes by +5.37 and −4.77 GPa, which is a bulk modulus of 254 GPa. Each 1% of volume changes a by 0.31%, b by 0.24% and c by 0.45%, and the angles too.", "The integral of the spin density's size, which is 1.01 μB per atom, changes by −2.33% when squeezed and by +2.70% when stretched, so d ln m/d ln V is 1.26. The net moment changes by −0.121 and +0.148 μB per formula unit."]}, "run_times": {"this_property": ["r²SCAN relaxation in a fixed cell, 7 runs (8 atoms, 1,296 k-points, spin-polarised): from 29 s (2 steps) to 46 s (4 steps) on 16 vCPUs (AMD EPYC), summing to 4.4 min."]}}